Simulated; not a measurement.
{"formula": "WO3", "space_group": "P2_1/c", "property": "point defect", "of": {"defect": "H on O's site", "site": ["O", "4e", 0.0395, 0.5372, 0.2827]}, "method": {"name": "r²SCAN supercell at one k-point, searched from several starting structures in PBEsol, relaxed in VASP, given its energies by single points in our DFT code, corrected for its size, and set against HSE06's band edges, with VASP's changes of energy in a larger supercell of 160 atoms", "program": "VASP 6.6.1 for the supercells' structures, with our DFT code for their energies, our DFT code for the band edges and the permittivity, and pydefect 0.10.1 for the correction", "known_error": "This sort of defect wasn't checked systematically, but donors' levels deeper than 0.1 eV were 0.4 eV from measured ones on average, and anion vacancies' 0.6 eV; formation energies were 0.5 eV off for Schottky and Frenkel pairs, nearly all in halides, and a like calculation of neutral oxygen vacancies was 0.8 eV off; those tests had no larger supercell. All those tests but the oxygen vacancies' had VASP's energies for the supercells, and not our DFT code's. The cells weren't relaxed again in our DFT code, which would usually change the energies only slightly."}, "notes": ["Only the nearest neighbours are listed, so longer bonds may be left out. An element's sites are numbered in the order in which the structure lists them. In such a compound of W, HSE06's gap may be too wide as well as too narrow, and the levels' depths err with it. The edges' error also passes into the formation energies of charged states, and of those with a shallow or localised carrier.", "The remaining notes are on the crystal's structure and ground state.", "The gap in r²SCAN is typically 20 to 30% too narrow, by our tests."], "caution": "Some of these results are doubtful; see the notes after them.", "values": {"host_band_gap_eV": 3.09, "stable_charges": [1, 0], "further_charges_may_be_stable": true, "transition_levels": [{"charges": "+1/0", "above_valence_band_eV": 3.07, "below_conduction_band_eV": 0.02, "kind": "shallow donor"}], "formation_energy_with_fermi_level_at_valence_band_top_eV": {"+1": -0.84, "0": 2.23}, "formation_energy_with_fermi_level_in_mid_gap_eV": 0.7, "growth_for_these_energies": {"favours_the_defect": "most", "chemical_potentials_from_elements_at_0_K_eV": {"H": -0.71, "O": -2.3}, "in_equilibrium_with": ["H₂ gas at 1000 K and 1 bar", "solid W₉O₂₆ (structure by analogy)"]}}, "structure": {"cell": {"a": 5.285, "b": 5.193, "c": 7.742, "beta": 91.37}, "sites": [["W", "4e", 0.2458, 0.2351, 0.2139], ["O", "4e", 0.0395, 0.5372, 0.2827], ["O", "4e", 0.2482, 0.1849, 0.4941], ["O", "4e", 0.4687, 0.5315, 0.7173]], "relaxed_in": "r²SCAN", "starting_structure": "a calculated one from the Materials Project"}, "ground_state": {"method": "r²SCAN", "program": "our DFT code", "energy_above_hull_meV_per_atom": 0, "magnetic_order": "none"}, "notes_on_the_results": {"notes": ["Charges from +1 to −1 were calculated, in a supercell of 64 atoms whose images lie 10.4 Å apart. There, at one mean-value k-point, away from Γ, VASP relaxed 31 defect structures with PBEsol, and then, with r²SCAN, the best at each charge that the defect held. A relaxation stops, often at its first step in the second functional, once it is predicted to gain under 4 meV more in the first or 8 meV in the second, and that gain is counted. One that runs out of steps may have up to 50 meV left. The size correction (after Kumagai and Oba) uses a static permittivity of 10 to 60 by axis. Each of three sites of O had its own search through the charges. The numbers here are for the site O1, on which the defect costs least in r²SCAN, to within 0.05 eV, at a charge of +1.", "Aligned by the mean electrostatic potential, HSE06's valence-band top lies 0.68 eV below r²SCAN's, and its conduction-band bottom 0.28 eV above r²SCAN's, whose gap is 2.12 eV with the supercell's settings. These values leave out spin–orbit coupling, which narrows the ground state's gap by 0.02 eV. Unless it is said below, a deep level stays put while those edges move, so its depth changes by that edge's shift.", "The formation energies and levels are from single points in our DFT code with r²SCAN, at the same k-point, on the structures that VASP relaxed: the perfect cell's and the defect's at a charge of +1. The elements' energies are our DFT code's too, as the chemical potentials are. The structures, the spins, the orbitals that decide which states count, the band masses and the changes in the larger supercell are VASP's. So are r²SCAN's own gap and band edges above. Any other structure's energy is VASP's, plus the two codes' difference at the nearest of those charges.", "With r²SCAN, VASP also relaxed the states that are stable or nearly so in a larger supercell, of 160 atoms whose images lie 13.9 Å apart, and corrected them likewise. That changed their energies by +0.02 eV at +1. The results include those changes, while the structures and any other state's energy are the first cell's. Counting from the valence-band top, the first cell alone gave (+1/0) shallow, about 0.016 eV from the conduction-band bottom by a hydrogen-like model.", "The level (+1/0) is shallow: no deeper state of its electron was found by a search that began in PBEsol, and a hydrogen-like model with a calculated band mass of 0.94 free-electron masses binds it by roughly 0.016 eV.", "At a charge of +1, it has 2 W at 1.90 to 2.01 Å, where O had 2 W at 1.83 to 1.99 Å.", "At a charge of −1 the extra electrons spread widely from each of the search's usual starting structures that settled in PBEsol, whose conduction band lies too low. So four distorted starting structures were relaxed again at a k-point where that band lies 0.32 eV higher. None gave a settled structure with those electrons localised in the gap. A DX centre isn't ruled out.", "The levels on the other sites are only for information, and are from r²SCAN's energies in the first supercell, counted from HSE06's valence-band top. On O3 it costs 0.13 eV more in mid-gap, and has (+1/0) not settled. On O2 it costs 0.22 eV more in mid-gap, and has (+1/0) at 2.89 eV. So a lower state on another site may have been missed.", "H₂ and O₂ are taken as no richer than at 1000 K and 1 bar, and all else is at 0 K. Steam and hydrogen's other gaseous compounds are counted only as solids at 0 K, so in a crystal that hydrogen reduces easily the true formation energy is higher. With the Fermi level less than 0.84 eV above the valence-band top its energy is below zero, so it would form until it had pushed the Fermi level back.", "The functionals r²SCAN, HSE06 and DD-RSH-CAM agree that this defect can turn positive (a donor level), and that it is stable at a charge of +1 and 0. A level counts here however deep it is, and needn't dope the crystal. Further charges may be stable in each. No level has a value in two of them. These results aren't independent: each hybrid starts from r²SCAN's structures and spins and tries no other charge, and r²SCAN takes HSE06's band edges. The programs differ too, since r²SCAN's energies are our DFT code's and a hybrid's are VASP's, which can account for part of any disagreement."]}, "run_times": {"this_property": ["Our DFT code, r²SCAN single point, 3 runs: from 5 s (16 atoms, 48 k-points) to 57 s (64 atoms, 1 k-point, charged cell) on 4 vCPUs, summing to 1.9 min.", "Our DFT code, HSE06 single point with band energies (16 atoms, 48 k-points, bands at 4 k-points): 72 s on 16 vCPUs (Intel Xeon).", "Our DFT code, r²SCAN single point with band energies (16 atoms, 96 k-points, bands at 4 k-points): 7 s on 4 vCPUs (AMD EPYC).", "Our DFT code, r²SCAN DFPT Γ-point phonons, permittivity and Born charges with their ground state (16 atoms, 72 k-points, further k-points of its own for the field's response): 84 s on 16 vCPUs (Intel Xeon).", "pydefect, finite-size charge corrections, 38 runs: 1 to 3 s each on 4 vCPUs (AMD EPYC), summing to 76 s.", "Its runs, timed or not, include those on the perfect crystal, and any on an element, but not those behind its hull of competing phases."]}}